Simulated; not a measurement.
{"material": "amorphous SiO₂/largely crystalline HfO₂ with an oxide layer of Ho, at 3.6×10¹⁴ cations/cm²", "family": "thinner and thicker dipole layers between amorphous silica and largely crystalline hafnia", "design": {"dopant": "Ho", "codopant": null, "share": 50, "cations": 4}, "added_cations_1e14_per_cm2": {"Ho": 3.63}, "method": "Learned potentials made this structure. NEP89 quenched the two films, and PET-MAD relaxed them, and then, with every mass set to 25 u, melted the middle of the stack at 5000 K, held it at 3200 K for 4.5 ps, cooled it to 1400 K in 9 ps and then to 100 K, and relaxed it. r²SCAN in our DFT code at 500 eV (PAW, Γ point, dipole correction) then relaxed it for up to 12 steps, towards 0.12 eV/Å. Atoms tagged 0 stayed where the potentials put them, and those tagged 2 moved as one body. The undoped stacks' and crystalline oxides' values were calculated beforehand in our DFT code, with the same PAW files. A threshold shift is the vacuum step of a blank, which is the same stack with a layer of HfO₂, less this stack's. The learned potential is poor for open 4f shells, so it melted Y in place of Ho, and only the DFT relaxation tells the two apart. There Ho is trivalent, with its 4f electrons held in the core, so their levels are left out of the gap. The blank's layer has as many cations as this one. What HSE06 adds to the blank is taken from a blank with eight. No cell was tested for whether bonds still join the silica to the hafnia.", "check_against_measurements": {"summary": "At these doses this method failed its check, on La, Al and Y. With 4 cations their shifts from the blank were 0.165 V off (root mean square), where predicting no shift gives 0.166, and with 12 they were 0.37 V off, against 0.29. From the stack with no layer, which wasn't the check's zero, they were 0.05 and 0.20 V off. At both doses the three came out in the measured order, and differences between them were 0.04 and 0.31 V off, against 0.26 and 0.47 for predicting none. The measured values were interpolated or scaled from other doses. The other elements, and the gap, thickness and energy, are unchecked.", "properties": {}}, "limits": "There is no silicon channel, gate metal or fixed charge, and the layer was put at the interface by hand. The potentials have no explicit long-range electrostatics. PET-MAD's energies favour large dipoles more than r²SCAN's do, so it probably exaggerates differences between layers. The slab's free faces can set its gap. The melt's height is fixed by an assumed volume for each oxide, which the added thickness mostly repeats.", "caution": "Some of these results are doubtful; see the notes after them.", "zero_of_the_shifts": "The blank only adds HfO₂ to HfO₂, which should shift nothing, yet its vacuum step lies 0.21 ± 0.05 V from that of the stack with no layer, for an unknown cause. So the zero of these shifts is unsure by about that much, and those from the blank were mostly more negative than the measured ones. This layer's mean shift is negative from the blank and positive from the stack with no layer, so the calculation doesn't show which way it moves a threshold.", "cells": 128, "threshold_shift_V": {"mean": -0.063, "standard_error": 0.062}, "added_thickness_angstrom": {"mean": 1.286, "standard_error": 0.022}, "slab_gap_r2SCAN_plus_HSE06_opening_eV": {"mean": 5.038, "standard_error": 0.033}, "energy_per_cation_from_crystalline_oxide_eV": {"mean": -0.138, "standard_error": 0.061}, "single_cells_shifts_V": [-0.26, 0.85, -0.81, -1.12, 0.21, -0.51, -0.19, 2.01, -0.49, -1.5, 0.08, 1.35, -0.22, -0.6, 0.32, 0.01, 0.45, -0.21, 0.6, -0.41, 0.54, 0.6, -0.6, 1.08, -2.2, -0.25, -0.34, -0.09, 0.53, 0.14, -0.93, -0.86, 0.93, -0.34, -0.35, -0.55, 0.47, 0.73, 0.66, -0.3, 0.48, 0.73, 0.47, 0.71, 0.91, 0.38, -0.32, 1.14, -0.51, 0.86, -0.59, -0.9, 0.82, 0.24, -0.75, -0.25, -0.14, 0.13, -0.84, -0.7, -0.52, -0.34, 0.08, -0.97, 0.16, -0.7, 0.46, 0.42, -0.11, 0.59, 0.38, -0.44, 1.13, 0.84, -0.48, 0.03, 0.3, -1.44, 0.17, -1.34, 0.64, -0.31, -0.53, -0.3, -0.73, 0.08, -0.34, 0.8, -0.35, 0.15, 1.08, -0.71, 0.18, 0.35, -0.92, 0.41, -0.74, 0.31, -0.64, -0.96, 0.58, -1.13, -0.28, -0.3, -0.08, -0.49, -0.07, 0.0, -0.0, -0.86, -0.48, 0.95, -1.09, 0.15, 0.12, 0.71, -0.06, 0.62, -0.02, -0.15, 0.15, -0.26, -1.46, 0.7, -1.08, -1.54, 0.97, 0.42], "report": "Means over 128 cells, each ± its standard error. Learned potentials melted, quenched and relaxed them, and r²SCAN relaxed their middles further.\nThreshold shift from the blank: −0.06 ± 0.06 V. Single cells scatter by 0.70 V, with quartiles of −0.52, −0.08 and +0.46 V.\nThat is a dipole of −0.05 ± 0.05 D for each added cation, counted positive where the hafnia's side is positive.\nFrom the stack with no layer, the shift would be +0.15 ± 0.07 V. At this dose that zero came nearer the measurements, on the three elements that were compared. The two zeros give opposite signs here.\nFormal ionic charges on the same atoms, with no electronic screening, would give +0.07 ± 0.28 V from the blank.\nIn 4 of the cells, HSE06 at fixed atoms moves the shift by −0.02 ± 0.03 V. That isn't included.\nNo measured shift was compared for Ho.\nHo: effective coordination number 5.0, with Ho–O bonds of 2.23 Å. Of its oxygens, 51% also bind Si and 64% Hf. Its depths have a standard deviation of 1.6 Å.\nAgainst the stack with no layer, Si–O–Si bridges change by −1.9 ± 0.2 a cell, and oxygens on just one Si by +3.9 ± 0.4. Against the blank, whose HfO₂ itself opens about two bridges, they change by −0.4 ± 0.2 and +0.8 ± 0.4.\nThickness added to the stack with no layer: +1.29 ± 0.02 Å. The melt was held 1.34 Å taller, by an assumed 36.9 Å³ for each added cation with its oxygen, so this thickness mostly repeats an input.\nGap of the whole slab: 5.04 ± 0.03 eV, against 5.13 in the blank. It is r²SCAN's mean of 4.01 eV, plus the 1.03 eV that HSE06 adds in 4 of the cells.\nIn r²SCAN the highest filled state lies 95% on O, with 25% in the two unmelted outer layers. In r²SCAN the lowest empty state lies 52% on Hf, 44% on O, with 68% in the two unmelted outer layers. A state's shares are as our DFT code divides it among the atoms, and another division would give other shares.\nEnergy to take in a cation from Ho₂O₃ (space group 206, relaxed in r²SCAN in VASP): −0.14 ± 0.06 eV. It includes what the fast quench leaves in the glass.\nThe learned potential is poor for open 4f shells, so it melted Y in place of Ho, and only the DFT relaxation tells the two apart. There Ho is trivalent, with its 4f electrons held in the core, so their levels are left out of the gap.\nThe blank's layer has as many cations as this one. What HSE06 adds to the blank is taken from a blank with eight. No cell was tested for whether bonds still join the silica to the hafnia.\nr²SCAN's root mean square force on the melted atoms was 0.18 eV/Å before it relaxed them. The largest force left in a cell has a median of 0.10 eV/Å, and is at most 1.40.", "notes_on_the_results": {"known_limit": "Where our DFT code holds a lanthanide's 4f shell in the core, it uses pslibrary's PAW files with an added f projector. That projector was set by agreement with VASP, so a repeat in VASP isn't wholly independent. "}, "run_times": ["melt and quench of 2 cells with the learned potential PET-MAD, 64 runs (154 atoms): 1,901 to 5,498 s each on 4 vCPUs (AMD EPYC, Intel Xeon).", "r²SCAN relaxation in our DFT code, 128 runs (154 atoms): 103 to 530 s each on 16 vCPUs (AMD EPYC, Intel Xeon).", "HSE06 single point in our DFT code, 4 runs (154 atoms): 610 to 1,066 s each on 16 vCPUs (AMD EPYC, Intel Xeon)."]}